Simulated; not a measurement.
{"formula": "AuIrS2", "space_group": "P6_3/mmc", "property": "large polarons", "method": {"name": "r²SCAN, by Fröhlich's model and Feynman's solution of it, from the band masses, the Born charges and the vibrations at Γ", "program": "dft", "known_error": "In our tests on six simple semiconductors and halides, the electrons' coupling lay within 20% of the value that follows from measurements in five (listed by Devreese, arXiv:cond-mat/0004497) and was half of it in CuCl (whose measured phonon we took from memory), and holes, edges of d or f bands and compounds of Pb, Bi or Po weren't tested."}, "notes": ["Spin–orbit coupling is left out. Where an edge is made of the levels of Au or Ir, other than s levels, it can change that carrier's mass severalfold, and the other values change with the mass.", "Masses are in electron masses, at the polar phonons' energy from each band edge, and α is the Fröhlich coupling. The model leaves out short-range forces, which can trap a carrier whatever its α.", "Here k is in the reciprocal vectors of the cell that is given.", "The remaining notes are on the crystal's structure and ground state.", "The gap in r²SCAN is typically 20 to 30% too narrow, by our tests."], "caution": "Some of these results are doubtful; see the notes after them.", "values": {"electron_frohlich_coupling": 0.048, "electron_polaron_binding_meV": 0.62, "electron_polaron_mass_m_e": 0.41, "hole_frohlich_coupling": 0.065, "hole_polaron_binding_meV": 0.82, "hole_polaron_mass_m_e": 0.64, "mean_longitudinal_polar_phonon_meV": 13}, "structure": {"cell": {"a": 3.58, "c": 13.851}, "sites": [["Au", "2c", "1/3", "2/3", 0.25], ["Ir", "2a", 0, 0, 0], ["S", "4f", "1/3", "2/3", 0.0837]], "relaxed_in": "r²SCAN", "starting_structure": "a calculated one from the Alexandria database"}, "ground_state": {"method": "r²SCAN", "program": "dft", "energy_above_hull_meV_per_atom": 0, "magnetic_order": "none"}, "notes_on_the_results": {"notes": ["ε∞ is 10.83 and ε₀ is 11.1, and 1/ε∞ − 1/ε₀, as a mean over directions, is 0.00221. The longitudinal polar modes that screen most lie between 10 and 19 meV.", "Electrons, at a point near k = (0.32, 0, 0): the conductivity mass is 0.41, and α uses ⟨√m⟩² = 0.43. Summed over the polar modes, α is 0.05, and with a mean phonon of 13 meV the length √(ħ/2mω) is 26.3 Å. The polaron is bound by 0.62 meV, and its mass is 0.41.", "Holes, at a point near k = (0.17, 0, 0): the conductivity mass is 0.63, and α uses ⟨√m⟩² = 0.76. Summed over the polar modes, α is 0.07, and with a mean phonon of 13 meV the length √(ħ/2mω) is 20.0 Å. The polaron is bound by 0.82 meV, and its mass is 0.64. With the band's anisotropy, the coupling is taken to add to the polaron's mass as α = 0.08 would in a round band. By direction and band, the masses run from about 0.36 to 3.5 or more, so one mass stands for them only roughly.", "With so narrow a calculated gap, ε∞ and a light band's mass can be far off, and the polarons' values with them."]}, "run_times": {"this_property": ["r²SCAN DFPT Γ-point phonons, permittivity and Born charges with their ground state (8 atoms, 128 k-points, 300-point k-mesh for the density and further k-points of its own for the field's response): 21 s on 16 vCPUs (AMD EPYC).", "r²SCAN single point with band energies, 5 runs (8 atoms, 98 k-points): from 6 s (bands at 1 k-point) to 23 s (bands at 92 k-points) on 4 vCPUs (Intel Xeon), summing to 66 s.", "Together these used 10 vCPU-minutes."]}}